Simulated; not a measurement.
{"formula": "CaCr2(P2O7)2", "space_group": "P1", "property": "Bader charges", "method": {"name": "r²SCAN+U (U = 1 eV on Cr), with Bader's analysis of the density", "program": "our DFT code", "known_error": "In our tests on over 100 crystals, our DFT code's and VASP's mean charges of an element differed by 0.01 e in the median, and by about 0.3 e at most, in perchlorates, where our DFT code's match a calculation with all the electrons."}, "notes": ["Sites are numbered by element in the order of the structure's list, and are given only where an element's atoms differ by 0.05 e or more.", "A Bader charge is not an oxidation state: in a salt it's usually smaller, and in an alloy it also counts how the atoms share the space.", "Our own script averages the atoms' charges, and gives any maximum of the density on a bond between two like atoms of a non-metal or metalloid to those atoms.", "The remaining notes are on the crystal's structure and ground state.", "In our tests on oxides, the gap in r²SCAN with a U missed measured ones by 0.5 eV on average, and was about as often too wide as too narrow.", "r²SCAN+U can choose the wrong magnetic order, or give one to a crystal that really has none."], "structure": {"cell": {"a": 6.276, "b": 6.311, "c": 6.923, "alpha": 65.06, "beta": 86.52, "gamma": 82.13}, "sites": [["Ca", "1a", -0.0132, -0.0024, 0.007], ["Cr", "1a", 0.5365, 0.5625, 0.1254], ["Cr", "1a", 0.8247, 0.7178, 0.7015], ["P", "1a", 0.0526, 0.4327, 0.1634], ["P", "1a", 0.3067, 0.8494, 0.6784], ["P", "1a", 0.5683, 0.9853, 0.2702], ["P", "1a", 0.7821, 0.2998, 0.5644], ["O", "1a", 0.1252, 0.2426, 0.0958], ["O", "1a", 0.1362, 0.7017, 0.675], ["O", "1a", 0.2184, 0.5948, 0.1492], ["O", "1a", 0.2342, 0.033, 0.7561], ["O", "1a", 0.3848, 0.9749, 0.4373], ["O", "1a", 0.513, 0.6886, 0.7988], ["O", "1a", 0.5148, 0.8768, 0.1243], ["O", "1a", 0.5833, 0.4259, 0.4327], ["O", "1a", 0.5988, 0.241, 0.1379], ["O", "1a", 0.7781, 0.8514, 0.3924], ["O", "1a", 0.7819, 0.0361, 0.6988], ["O", "1a", 0.8392, 0.3957, 0.7204], ["O", "1a", 0.8515, 0.6028, 0.0351], ["O", "1a", 0.9791, 0.325, 0.4032]], "relaxed_in": "r²SCAN+U (U = 1 eV on Cr)", "starting_structure": "a calculated one from the Alexandria database"}, "values": {"mean_charges_e": {"Ca": 1.67, "Cr": 1.99, "P": 3.89, "O": -1.52}, "charges_of_unlike_sites_e": {"O1": -1.54, "O2": -1.48, "O3": -1.51, "O4": -1.53, "O5": -1.62, "O6": -1.46, "O7": -1.49, "O8": -1.48, "O9": -1.5, "O10": -1.5, "O11": -1.51, "O12": -1.49, "O13": -1.49, "O14": -1.62}, "mean_basin_volumes_Å3": {"Ca": 12.2, "Cr": 7.8, "P": 2.7, "O": 14.6}}, "ground_state": {"method": "r²SCAN+U", "program": "our DFT code", "energy_above_hull_meV_per_atom": 19, "magnetic_order": "antiferromagnetic"}, "run_times": {"this_property": ["Our DFT code, r²SCAN+U single point with Bader charges (42 atoms, 90 k-points, spin-polarised): 2.3 min on 16 vCPUs (AMD EPYC)."]}}